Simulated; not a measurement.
{"formula": "Gd2O3", "space_group": "Ia-3", "property": "relaxed structure and ground state", "method": {"name": "r²SCAN", "program": "dft", "in_general": "The crystal is relaxed with density functional theory in a plane-wave PAW code, using r²SCAN, a meta-GGA functional, with spin. DFT starts from a learned potential's guess (PET-MAD or PET-OMat) where that lies near the starting structure, and from the starting structure too where the guess goes far. A few collinear magnetic orders are tried wherever a moment survives, and the relaxation keeps the starting symmetry unless such an order lowers it. All this is at 0 K, for perfectly ordered crystals, without zero-point energy, spin–orbit coupling, a Hubbard U or long-range dispersion forces."}, "structure": {"cell": {"a": 10.801}, "sites": [["Gd", "8a", 0, 0, 0], ["Gd", "24d", 0.2813, 0, 0.25], ["O", "48e", 0.0993, 0.1408, 0.6292]], "relaxed_in": "r²SCAN", "starting_structure": "a measured one from the Crystallography Open Database", "before_relaxation": {"space_group": "Ia-3", "cell": {"a": 10.811}, "sites": [["Gd", "8a", 0, 0, 0], ["Gd", "24d", 0.2793, 0, 0.25], ["O", "48e", 0.0986, 0.139, 0.624]]}}, "values": {"volume_Å3_per_atom": 15.75, "density_g_per_cm3": 7.64, "formation_energy_eV_per_atom": -3.722, "cohesive_energy_eV_per_atom": 7.03, "band_gap_eV": 3.91, "least_direct_gap_eV": 3.95, "magnetic_order": "ferrimagnetic", "net_spin_moment_μB_per_formula_unit": 0.0, "largest_atomic_spin_moment_μB": 6.86}, "measured": ["Measured at 293 K: a = 10.811 Å (Delacotte et al., Chemistry of Materials, 2022; COD 4004084). The relaxed volume is 0.3% smaller. In the measured cell, the relaxed fractional coordinates put every atom within 0.06 Å of its measured place."], "notes_on_the_results": {"notes": ["Relaxed Gd₂O₃: space group Ia-3, 40 atoms in the primitive cell, 15.75 Å³ per atom, 7.64 g/cm³", "Neighbours: Gd1 has 6 O at 2.33 Å [GdO₆ octahedron, angles 79 to 101°]. Gd2 has 6 O (2 at 2.29, 2 at 2.30 and 2 at 2.38 Å). O has 4 Gd at 2.29 to 2.38 Å. The shortest Gd–Gd distance is 3.59 Å.", "Formation energy: −3.722 eV per atom, from ferromagnetic hcp Gd (space group P6_3/mmc) and O₂ molecules.", "Magnetism: undecided, since the lowest states are too close to rank with confidence. One has a net moment of 3.5 μB per formula unit, and the results here are for another, which is ferrimagnetic, with no net moment. Its opposed Gd moments are equal, as in an antiferromagnet, and it counts as ferrimagnetic only because no symmetry relates their sites. Spins are opposed in 2/3 of the Gd1–Gd2 pairs at 3.59 Å and in 2/3 of the Gd2–Gd2 pairs at 3.60 Å. The moments within atomic spheres, whose radii are about 0.4 of each atom's shortest bond and so grow with it, are Gd1 6.86; Gd2 6.85 and −6.85 μB.", "This is the lowest state found from 54 collinear starts. On the structure relaxed from parallel spins, rougher runs with fewer k-points give the states these energies in meV per Gd, by the share of pairs that are opposed: this order (2/3 of Gd1–Gd2 at 3.59 Å, 2/3 at 4.07 Å and none of Gd1–Gd1 at 5.40 Å), −5.0; half of Gd1–Gd2 at 3.59 Å, half at 4.07 Å and 2/3 of Gd1–Gd1 at 5.40 Å, −4.9; half of Gd1–Gd2 at 3.59 Å, half at 4.07 Å and none of Gd1–Gd1 at 5.40 Å, −4.9; all of Gd1–Gd2 at 3.59 Å, all at 4.07 Å and none of Gd1–Gd1 at 5.40 Å, −3.5; parallel, 0. With the full k-points, and relaxed only where that promised a gain, this state lies 5.0 meV per Gd below parallel spins. Relaxing this order promised next to no gain, so its structure is the one to which the parallel start relaxed. The list leaves out further states, from −4.9 up.", "Band gap (r²SCAN): 3.91 eV, indirect, from H to Γ. Both edges belong to the spin of the positive moments. The least direct gap within one spin is 3.95 eV, at Γ."]}, "run_times": {"this_calculation": ["The learned potential PET-OMat, first guess at the structure, which DFT may not use (40 atoms): 10 s on 4 vCPUs (AMD EPYC).", "r²SCAN single point, 58 runs (spin-polarised): from 7 s to 2.6 min (both of those: 40 atoms, 3×3×3 k-mesh, light settings) on 16 vCPUs, summing to 22 min.", "r²SCAN single point (40 atoms, 16 k-points, spin-polarised, light settings): 20 s on 4 vCPUs (AMD EPYC 9R45).", "r²SCAN relaxation (40 atoms, 3×3×3 k-mesh, spin-polarised, 5 steps): 13 s on 16 vCPUs (AMD EPYC).", "r²SCAN single point with band energies, 2 runs (40 atoms, 4×4×4 k-mesh, spin-polarised): 42 s (bands at 22 k-points) and 65 s (bands at 65 k-points) on 16 vCPUs (AMD EPYC).", "Together these used 6.4 vCPU-hours."]}}